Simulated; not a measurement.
{"formula": "Ba2InO3F", "space_group": "P4/nmm", "property": "Raman spectrum", "method": {"name": "harmonic modes at Γ, from force constants, Born charges and Raman tensors by perturbation theory in r²SCAN, with Placzek's formula for a powder's areas at 532 nm and 300 K, off resonance", "program": "The DFT code, with our own scripts for the modes, their symmetries and their areas", "known_error": "In our tests on 40 insulators, half of 110 measured Raman lines were met within 1.4%, and nine in ten within 7%; the line of largest area was the one that is measured strongest in 8 of 10 crystals (whose spectra we took from memory), and no efficiency was set against a measured one."}, "notes": ["Strongest means of largest area. Widths aren't calculated, and a narrow line may stand taller.", "Only a few kinds of bond are examined in naming a mode's motion, so it may also stretch others.", "The remaining notes are on the crystal's structure and ground state.", "The gap in r²SCAN is typically 20 to 30% too narrow, by our tests."], "caution": "Some of these results are doubtful; see the notes after them.", "values": {"lines_allowed_by_symmetry": 14, "strongest_line_cm-1": 533, "strongest_line_percent_of_area": 25, "strongest_line_efficiency_1e-9_per_cm_per_sr": 40, "total_efficiency_1e-9_per_cm_per_sr": 160, "lines": [{"frequency_cm-1": 42, "symmetry": "Eg", "area_percent_of_strongest": null, "kinetic_energy_and_motion": "Ba 62%, In 27%"}, {"frequency_cm-1": 75, "symmetry": "Eg", "area_percent_of_strongest": 13, "kinetic_energy_and_motion": "Ba 96%"}, {"frequency_cm-1": 100, "symmetry": "A1g", "area_percent_of_strongest": 80, "kinetic_energy_and_motion": "In 47%, Ba 40%"}, {"frequency_cm-1": 107, "symmetry": "Eg", "area_percent_of_strongest": 17, "kinetic_energy_and_motion": "F 40%, Ba 25%, In 21%"}, {"frequency_cm-1": 135, "symmetry": "A1g", "area_percent_of_strongest": 9, "kinetic_energy_and_motion": "Ba 71%, In 27%"}, {"frequency_cm-1": 142, "symmetry": "Eg", "area_percent_of_strongest": "<1", "kinetic_energy_and_motion": "F 58%, In 19%"}, {"frequency_cm-1": 158, "symmetry": "A1g", "area_percent_of_strongest": 79, "kinetic_energy_and_motion": "Ba 82%"}, {"frequency_cm-1": 182, "symmetry": "Eg", "area_percent_of_strongest": 5, "kinetic_energy_and_motion": "O 76%, In 18%"}, {"frequency_cm-1": 211, "symmetry": "B1g", "area_percent_of_strongest": 30, "kinetic_energy_and_motion": "O 100%"}, {"frequency_cm-1": 225, "symmetry": "A1g", "area_percent_of_strongest": "<1", "kinetic_energy_and_motion": "F 96%"}, {"frequency_cm-1": 260, "symmetry": "Eg", "area_percent_of_strongest": 51, "kinetic_energy_and_motion": "O 90%"}, {"frequency_cm-1": 407, "symmetry": "A1g", "area_percent_of_strongest": 11, "kinetic_energy_and_motion": "O 91%"}, {"frequency_cm-1": 533, "symmetry": "A1g", "area_percent_of_strongest": 100, "kinetic_energy_and_motion": "O 93%; stretches In–O"}, {"frequency_cm-1": 583, "symmetry": "Eg", "area_percent_of_strongest": "<1", "kinetic_energy_and_motion": "O 94%; stretches In–O"}], "optical_modes_by_where_symmetry_allows_them": {"Raman": "6A1g + B1g + 7Eg", "infrared": "5A2u + 6Eu", "neither Raman nor infrared": "B2u"}, "mean_electronic_permittivity": 3.6}, "structure": {"origin_choice": 2, "cell": {"a": 4.178, "c": 13.923}, "sites": [["Ba", "2c", 0.25, 0.25, 0.1021], ["Ba", "2c", 0.25, 0.25, 0.3801], ["In", "2c", 0.25, 0.25, 0.7663], ["O", "2c", 0.25, 0.25, 0.9179], ["O", "4f", 0.75, 0.25, 0.2591], ["F", "2c", 0.25, 0.25, 0.5743]], "relaxed_in": "r²SCAN", "starting_structure": "a calculated one from the Materials Project"}, "ground_state": {"method": "r²SCAN", "program": "dft", "energy_above_hull_meV_per_atom": 0, "magnetic_order": "none"}, "notes_on_the_results": {"notes": ["Its lines under 50 cm⁻¹ aren't counted among the strongest, in the shares or in the efficiencies. They lie close to the laser's own line, and their areas go nearly as the inverse square of an unsure frequency. As calculated, and in percent of the strongest line above 50 cm⁻¹, the area is 31 at 42 cm⁻¹.", "The line at 100 cm⁻¹ is 80% as strong as the strongest, so a small error could make them change places.", "In the vibration at 533 cm⁻¹, with the largest move of an atom taken as 0.1 Å, the first-order changes of length include 0.00 to +0.11 Å for In–O (2.11 to 2.12 Å long) and −0.10 to +0.01 Å for Ba–O (2.56 to 3.02 Å long, and changing most at 2.56).", "For the three strongest lines above 50 cm⁻¹, the sites with at least 15% of the kinetic energy are: O1 (91%) in the A1g line at 533 cm⁻¹; In (47%) and Ba2 (33%) in the A1g line at 100 cm⁻¹; Ba2 (52%) and Ba1 (30%) in the A1g line at 158 cm⁻¹. An element's sites are numbered in the structure's order.", "A separate calculation of its harmonic spectrum, by frozen waves, found no imaginary mode at its own wavevectors."]}, "run_times": {"this_property": ["r²SCAN DFPT Γ-point phonons, permittivity and Born charges with their ground state (14 atoms, 36 k-points, further k-points of its own for the field's response): 23 s on 16 vCPUs (AMD EPYC).", "r²SCAN DFPT Raman tensors and χ⁽²⁾ with their ground state (14 atoms, 32 k-points, 72-point k-mesh for the density and further k-points of its own for the field's response): 4.7 min on 16 vCPUs (Intel Xeon).", "Together these used 82 vCPU-minutes."]}}